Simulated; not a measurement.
{"formula": "Sr2CuAu4Ga3", "space_group": "P-4m2", "property": "plasma frequency and Fermi velocity", "method": {"name": "r²SCAN", "program": "The DFT code and BoltzTraP2 26.3.1", "known_error": "In our tests on 28 metals, its plasma frequencies missed the measured ones by 13% in the median and were mostly too high, most of all in the magnets Fe and FeSn, at 1.7 and 2.6 times the measured."}, "notes": ["BoltzTraP2 interpolated the bands from 252 irreducible k-points. The sums over the Fermi surface are at 300 K, without spin–orbit coupling. The plasma frequency is Drude's, unscreened. All electrons are taken to have one mean free path λ, which isn't calculated. Correlations that make electrons heavier are left out."], "values": {"plasma_frequency_eV": 5.13, "rms_fermi_velocity_1e5_m_per_s": 6.89, "resistivity_times_mean_free_path_1e-16_ohm_m2": 13.9, "lowest_plasma_frequency_eV": 4.26, "highest_plasma_frequency_eV": 5.52, "resistivity_times_mean_free_path_along_best_axis_1e-16_ohm_m2": 11.8, "resistivity_times_mean_free_path_along_worst_axis_1e-16_ohm_m2": 21.5}, "structure": {"cell": {"a": 4.513, "c": 10.347}, "sites": [["Sr", "2g", 0, 0.5, 0.2448], ["Cu", "1a", 0, 0, 0], ["Au", "1c", 0.5, 0.5, 0.5], ["Au", "1d", 0, 0, 0.5], ["Au", "2g", 0, 0.5, 0.8744], ["Ga", "1b", 0.5, 0.5, 0], ["Ga", "2g", 0, 0.5, 0.6269]], "relaxed_in": "r²SCAN", "starting_structure": "a calculated one from the Alexandria database"}, "ground_state": {"method": "r²SCAN", "program": "dft", "energy_above_hull_meV_per_atom": 30, "magnetic_order": "none"}, "notes_on_the_results": {"notes": ["The plasma frequency is 5.52 eV in the ab plane and 4.26 along c, with a root mean square of 5.13. On their own k-mesh, these sums have 0.45 states per eV and atom at the Fermi level.", "The resistivity times λ is 11.8 × 10⁻¹⁶ Ω m² in the ab plane and 21.5 along c, with a harmonic mean of 13.9."]}, "run_times": {"this_property": ["r²SCAN single point with band energies (10 atoms, 216 k-points, bands at 50 k-points): 41 s on 4 vCPUs (AMD EPYC).", "r²SCAN single point with band energies, 4 runs (10 atoms, 216 k-points): from 16 s (bands at 105 k-points) to 37 s (bands at 320 k-points) on 16 vCPUs (AMD EPYC), summing to 2.0 min.", "BoltzTraP2, band interpolation and Boltzmann transport, 3 runs (10 atoms, 7 bands): from 5 s (50 irreducible k-points) to 7 s (105 irreducible k-points) on 4 vCPUs (AMD EPYC), summing to 18 s.", "Together these used 35 vCPU-minutes."]}}